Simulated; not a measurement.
{"title": "On ScF₃(100) at its fivefold site, one Sc atom takes 1 NH₃", "sort": "ligand addition", "process": "A model of a step in thermal atomic layer etching. Materials and reagents are varied systematically, so this pair needn't be a known or workable etch.", "surface": "ScF₃(100) at its fivefold site. The reacting atom is one of the top Sc atoms, chosen for its low coordination. It starts with 5 F as neighbours, of which no F is terminal.", "notation": "Each energy is that of its equation's right side less the left, so it's negative where energy is released. What isn't in square brackets is a gas.", "series": [{"series": "On fluorides and fluorinated surfaces, a metal atom takes 1 NH₃", "what_changes": "the surface", "here": "ScF₃(100) at its fivefold site"}, {"series": "On ScF₃(100) at its fivefold site, one Sc atom takes 1 of a neutral base", "what_changes": "the ligand", "here": "NH₃"}, {"series": "On ScF₃(100) at its fivefold site, one Sc atom takes one NH₃ after another", "what_changes": "their number", "here": 1}], "method": {"slab": "The slab was cut from the crystal, at r²SCAN+rVV10's lattice, as a stoichiometric and nonpolar one whose ending the learned potential PET-MAD chose. Both its sides were relaxed in r²SCAN+rVV10 before its lowest atoms were held. For this record DFT relaxed all but the 35 held atoms of the slab's 120 (Sc₃₀F₉₀), in a periodic cell of 12.72 by 12.72 Å at 90° (1.62 nm²) that is 32.5 Å high.", "dft": "Plane-wave PAW DFT in our DFT code, with a cutoff of 570 eV (around which the plane waves fade out), the Γ point alone, Gaussian smearing of 0.02 eV and a dipole correction. Each gas is one molecule in a box, at the same cutoff. Structures were converged on r²SCAN+rVV10's own forces, to 0.03 eV/Å unless a doubt says otherwise, by our optimiser, in which a learned potential only chooses the next point. Each energy is then a single point with a search for lower electronic states, magnetic ones included. The values in HSE06-D3(BJ), rev-vdW-DF2, RPBE and ωB97M-V are such single points on r²SCAN+rVV10's structures, and not those methods' own minima or saddles. RPBE has no dispersion term, so can put a state that dispersion binds, as it does a large adsorbed molecule, far too high.", "search": "Each changed surface was searched with the potential PET-MAD-S 1.6, learned from r²SCAN without spin, with D3(BJ) added, in 144 to 528 relaxations from random starts, short hot dynamics, ligands placed anew and hops of anions. Only forms in which every ligand is whole and bonded to the reacting atom, and no other metal atom has moved by over 1.6 Å, were counted. Those counts include a deeper search, from new starts and with more moves of anions, for the surface without its Sc atom and 3 F. The vacancy was also searched without the limit on moves. More starts were then made from these states' forms and their relatives' (with other ligands, or more or fewer, on this slab or a like one), and most were first relaxed and ranked with a second learned potential. Such a start led DFT to the given form of [the surface without its Sc atom and 3 F] and [the surface without its Sc atom and 3 F, with its other metal atoms free to change sites]. This record's counts and times leave out that ranking, and the starts that weren't kept. Molecules' shapes and spins were searched with the learned potential OrbMol-v2. DFT relaxed the lowest one or few of each, and its own lowest is given. A lower form may exist.", "crystal": "The bulk crystal is ScF₃ in the space group Pm-3m, relaxed in r²SCAN+rVV10, with a 5×5×5 mesh of k-points."}, "known_errors": ["This sort of step hasn't been checked against measurements on surfaces.", "A search with twice the effort and another seed led DFT to a form of one of the changed surfaces over 0.1 eV lower in 11 of 46 repeated cases (by up to 1.33 eV). Those repeats were made without any deeper search. On halides, slabs with 1.5 to 2.1 times the atoms changed 12 cases' energies by 0.076 eV on average (2.1% of their mean size), and by at most 0.22. VASP, on the same structures and where it found the same total moments, changed 26 cases' energies by 0.035 eV on average (1.3% of their mean size), and by at most 0.18. A finer k-mesh changed 24 cases' energies by 0.007 eV on average (0.2% of their mean size), and by at most 0.08.", "With two or more ligands on the atom, one search alone can miss a far lower form. ", "Molecules and crystals passed our check of the changes between like cases, against measured or tabulated enthalpies, which include the vibrations that these energies lack. r²SCAN+rVV10's mean errors, with their shares of the enthalpies' mean size, were 0.17 eV (5%) for 19 sublimations of halides, 0.10 eV (9%) for 13 gaseous dimers and adducts, 0.31 eV (33%) for 9 gas reactions that each exchange two to four F for Cl (half of it from InF₃ alone) and 0.33 eV (35%) for 4 reactions that form gaseous acetylacetonates. In the first two groups its values mostly lie above the enthalpies. On r²SCAN+rVV10's structures the four shares were 4, 8, 50 and 52% in HSE06-D3(BJ); 11, 10, 39 and 46% in rev-vdW-DF2; 43, 42, 41 and 53% in RPBE; 4, 5, 35 and 24% in ωB97M-V.", "Energies are electronic ones, extrapolated to no smearing, with no zero-point, thermal or entropy terms and no spin–orbit coupling. They hold for this slab and coverage, and the slab's size wasn't varied for this case.", "These are differences between minima. No barrier was calculated, nor any decomposition of the ligands, and each gas is the one written molecule, though some would condense or form larger ones."], "doubts": ["Some of these results are doubtful; see the notes after them."], "values": [{"quantity": "energy to take up the last ligand", "definition": "[the starting surface] + NH₃ → [the surface with 1 NH₃ on its Sc atom]", "eV": {"r²SCAN+rVV10": -1.82, "HSE06-D3(BJ)": -1.77, "rev-vdW-DF2": -1.66, "RPBE": -1.2, "ωB97M-V": -1.84}, "agreement": "The 4 methods with dispersion agree on the sign, and span 0.18 eV, or 10% of r²SCAN+rVV10's value. RPBE, without dispersion, has the same sign as r²SCAN+rVV10."}, {"quantity": "energy for the atom to leave with its ligands", "definition": "[the surface with 1 NH₃ on its Sc atom] → [the surface without its Sc atom and 3 F] + ScF₃(NH₃)", "eV": {"r²SCAN+rVV10": 5.35, "HSE06-D3(BJ)": 5.82, "rev-vdW-DF2": 5.02, "RPBE": 4.55, "ωB97M-V": 5.44}, "agreement": "The 4 methods with dispersion agree on the sign, and span 0.80 eV, or 15% of r²SCAN+rVV10's value. RPBE, without dispersion, has the same sign as r²SCAN+rVV10."}, {"quantity": "energy for the atom to leave as its plain halide", "definition": "[the starting surface] → [the surface without its Sc atom and 3 F] + ScF₃", "eV": {"r²SCAN+rVV10": 5.04, "HSE06-D3(BJ)": 5.53, "rev-vdW-DF2": 4.78, "RPBE": 4.57, "ωB97M-V": 5.09}, "agreement": "The 4 methods with dispersion agree on the sign, and span 0.75 eV, or 15% of r²SCAN+rVV10's value. RPBE, without dispersion, has the same sign as r²SCAN+rVV10."}, {"quantity": "energy of the whole removal from this site", "definition": "[the starting surface] + NH₃ → [the surface without its Sc atom and 3 F] + ScF₃(NH₃)", "eV": {"r²SCAN+rVV10": 3.53, "HSE06-D3(BJ)": 4.05, "rev-vdW-DF2": 3.36, "RPBE": 3.35, "ωB97M-V": 3.6}, "agreement": "The 4 methods with dispersion agree on the sign, and span 0.69 eV, or 20% of r²SCAN+rVV10's value. RPBE, without dispersion, has the same sign as r²SCAN+rVV10."}, {"quantity": "energy of the vacancy's healing", "definition": "[the surface without its Sc atom and 3 F] → [the surface without its Sc atom and 3 F, with its other metal atoms free to change sites]", "eV": {"r²SCAN+rVV10": -0.47, "HSE06-D3(BJ)": -0.46, "rev-vdW-DF2": -0.44, "ωB97M-V": -0.5}}, {"quantity": "energy of the whole removal from the bulk crystal", "definition": "[one Sc atom's share of the bulk crystal] + NH₃ → ScF₃(NH₃)", "eV": {"r²SCAN+rVV10": 2.25, "HSE06-D3(BJ)": 2.22, "rev-vdW-DF2": 1.84, "RPBE": 1.26, "ωB97M-V": 2.3}, "agreement": "The 4 methods with dispersion agree on the sign, and span 0.46 eV, or 20% of r²SCAN+rVV10's value. RPBE, without dispersion, has the same sign as r²SCAN+rVV10."}], "notes": ["The energies of leaving and removal are to the vacancy at the atom's own site. Adding the energy of healing gives them once its neighbours have moved. The healed form includes a wider rearrangement of the slab."], "states": {"about": "All of these are r²SCAN+rVV10's, unless a key names another method. An atom's number is its place in the cell, and a bonded neighbour is any atom within about 1.3 times the sum of the covalent radii. A slab's gap and edges are those of the whole thin slab at its k-points, surface states and underside included, so they aren't the material's own. Where a molecule has no bound empty level, its LUMO is a state of its box. The dipole is the whole cell's, and is positive where its positive end is on top. Numbers differ from state to state. Positions are those of the reacting atom, its ligands and their bonded neighbours, or of the atoms around a vacancy, with the vacuum along +z.", "each": [{"state": "the starting surface", "formula": "Sc₃₀F₉₀", "bonded_neighbours_Å": {"Sc23": "F70 1.92, F97 1.98, F98 1.99, F99 1.99, F92 1.99"}, "bonds_that_tie_it_to_the_surface_Å": {"Sc23": [1.92, 1.98, 1.99, 1.99, 1.99]}, "bader_charges_e": {"Sc23": 2.27}, "gap_eV": {"r²SCAN+rVV10": 5.96, "HSE06-D3(BJ)": 7.66}, "band_edges_from_the_vacuum_eV": {"r²SCAN+rVV10": {"highest_filled": -10.08, "lowest_empty": -4.12}, "HSE06-D3(BJ)": {"highest_filled": -11.18, "lowest_empty": -3.52}}, "dipole_e_Å": 0.01, "positions_Å": "Sc23 8.91 1.27 15.91; F70 8.82 1.41 13.99; F92 10.78 0.63 16.08; F97 9.55 3.12 16.28; F98 7.06 1.87 16.30; F99 8.31 -0.61 16.11"}, {"state": "the surface with 1 NH₃ on its Sc atom", "formula": "Sc₃₀NH₃F₉₀", "other_starts_relaxed_by_dft_lie_higher_by_eV": [0.04], "bonded_neighbours_Å": {"Sc23": "F70 2.00, F98 2.01, F97 2.01, F92 2.02, F99 2.02, N121 2.27"}, "bonds_that_tie_it_to_the_surface_Å": {"Sc23": [2.0, 2.01, 2.01, 2.02, 2.02]}, "ligands'_bonds_to_metal_atoms_Å": ["NH₃: N121–Sc23 2.27"], "rise_from_its_starting_place_Å": 0.04, "bader_charges_e": {"Sc23": 2.26, "N121": -1.2, "sum over the ligands": 0.1}, "gap_eV": {"r²SCAN+rVV10": 5.88, "HSE06-D3(BJ)": 7.42}, "band_edges_from_the_vacuum_eV": {"r²SCAN+rVV10": {"highest_filled": -9.44, "lowest_empty": -3.56}, "HSE06-D3(BJ)": {"highest_filled": -10.36, "lowest_empty": -2.94}}, "dipole_e_Å": 0.51, "positions_Å": "Sc23 8.92 1.22 15.94; F70 8.78 1.51 13.97; F92 10.83 0.59 15.70; F97 9.57 3.10 16.24; F98 7.04 1.84 16.24; F99 8.26 -0.68 15.70; N121 9.19 0.68 18.13; H122 10.18 0.53 18.34; H123 8.70 -0.19 18.34; H124 8.84 1.38 18.78"}, {"state": "NH₃", "formula": "NH₃", "bader_charges_e": {"N1": -1.05}}, {"state": "the surface without its Sc atom and 3 F", "formula": "Sc₂₉F₈₇", "other_starts_relaxed_by_dft_lie_higher_by_eV": [0.4, 0.5, 0.62, 0.79], "bonded_neighbours_Å": {"Sc13": "F39 1.91, F69 2.00, F68 2.00, F70 2.00, F61 2.01", "Sc25": "F100 1.99, F109 2.03, F77 2.04, F90 2.04, F99 2.08, F101 2.21", "Sc23": "F97 2.00, F108 2.01, F95 2.02, F71 2.03, F92 2.11, F96 2.16", "Sc24": "F74 1.98, F98 2.00, F94 2.00, F108 2.13, F97 2.13, F99 2.14", "Sc28": "F86 2.00, F105 2.01, F106 2.03, F89 2.04, F109 2.11, F100 2.14", "F95": "Sc23 2.02, Sc22 2.11", "F90": "Sc25 2.04, Sc29 2.09"}, "gap_eV": {"r²SCAN+rVV10": 5.6, "HSE06-D3(BJ)": 7.32}, "dipole_e_Å": 0.18, "positions_Å": "Sc13 8.92 1.25 11.89; Sc23 7.74 -3.77 15.88; Sc24 6.18 -6.68 15.83; Sc25 3.96 2.60 15.89; Sc28 1.01 4.07 15.81; F90 2.55 1.25 15.30; F95 9.05 -5.18 15.27"}, {"state": "ScF₃(NH₃)", "formula": "ScNH₃F₃", "bonded_neighbours_Å": {"Sc1": "F3 1.86, F2 1.86, F4 1.86, N5 2.28"}, "bader_charges_e": {"Sc1": 2.13, "F2": -0.74, "F3": -0.74, "F4": -0.74, "N5": -1.14}, "homo_lumo_gap_eV": {"r²SCAN+rVV10": 7.6, "HSE06-D3(BJ)": 8.44}, "positions_Å": "Sc1 8.32 7.12 8.39; F2 9.10 6.15 7.00; F3 6.55 6.76 8.82; F4 9.44 7.80 9.72; N5 7.98 9.08 7.25; H6 8.49 9.84 7.67; H7 7.00 9.34 7.25; H8 8.28 9.01 6.29"}, {"state": "ScF₃", "formula": "ScF₃", "bonded_neighbours_Å": {"Sc1": "F3 1.84, F4 1.84, F2 1.84"}, "bader_charges_e": {"Sc1": 2.16, "F4": -0.72}}, {"state": "the surface without its Sc atom and 3 F, with its other metal atoms free to change sites", "formula": "Sc₂₉F₈₇", "other_starts_relaxed_by_dft_lie_higher_by_eV": [0.77, 0.79, 0.99, 1.0, 1.0, 1.1, 1.26], "bonded_neighbours_Å": {"Sc29": "F69 1.92, F96 1.96, F97 2.02, F91 2.02, F95 2.12", "F95": "Sc22 2.11, Sc29 2.12", "F69": "Sc29 1.92, Sc13 2.10", "F97": "Sc29 2.02, Sc23 2.17", "F96": "Sc29 1.96, Sc25 2.12", "F91": "Sc29 2.02, Sc26 2.12", "Sc26": "F81 1.95, F103 2.03, F104 2.04, F98 2.08, F109 2.09, F91 2.12", "Sc21": "F63 1.96, F105 2.04, F93 2.07, F107 2.10, F108 2.10, F92 2.10"}, "gap_eV": {"r²SCAN+rVV10": 5.53, "HSE06-D3(BJ)": 7.13}, "dipole_e_Å": 1.14}]}, "notes_on_the_results": {"doubts": ["In the surface without its Sc atom and 3 F, 3 atoms that lay over 6 Å from the site have moved by over 0.9 Å, so its energy includes a wider rearrangement, and may depend on the cell.", "Against the bulk crystal the vacancy costs 1.28 eV in r²SCAN+rVV10 but 1.83 in HSE06-D3(BJ), so its form may be peculiar to the former."]}, "run_times": ["r²SCAN+rVV10 relaxation in our DFT code, with the learned potential PET-MAD choosing the steps, 17 runs (116 to 124 atoms): 44 to 188 s each on 16 vCPUs (AMD EPYC, AMD EPYC 9755, Intel Xeon).", "r²SCAN+rVV10 single point in our DFT code, with a search for lower electronic states, 17 runs (116 to 124 atoms): 87 to 523 s each on 16 vCPUs (AMD EPYC, AMD EPYC 9755, Intel Xeon).", "search for low forms with the learned potential PET-MAD and D3(BJ), 3 runs (116 to 124 atoms): 1,028 to 2,608 s each on 16 vCPUs (Intel Xeon).", "search for low forms with the learned potential PET-MAD and D3(BJ), 3 runs (116 to 120 atoms): 1,536 to 3,007 s each on 32 vCPUs (AMD EPYC).", "rev-vdW-DF2 single point in our DFT code, with a search for lower electronic states, 4 runs (116 to 124 atoms): 55 to 125 s each on 16 vCPUs (AMD EPYC, AMD EPYC 9755).", "RPBE single point in our DFT code, with a search for lower electronic states, 4 runs (116 to 124 atoms): 38 to 113 s each on 16 vCPUs (AMD EPYC, AMD EPYC 9755).", "HSE06-D3(BJ) single point in our DFT code, with a search for lower electronic states, 3 runs (116 to 120 atoms): 18 to 24 s each on one H100.", "ωB97M-V single point in our DFT code, with a search for lower electronic states (120 atoms): 54 s on one H200.", "HSE06-D3(BJ) single point in our DFT code, with a search for lower electronic states (124 atoms): 475 s on 16 vCPUs (AMD EPYC).", "a run of our DFT code that needed more memory (124 atoms): 728 s on 16 vCPUs (AMD EPYC).", "ωB97M-V single point in our DFT code, with a search for lower electronic states, 3 runs (116 to 124 atoms): 52 to 63 s each on one H100.", "search for a molecule's low forms with the learned potential OrbMol-v2, 3 runs (4 to 8 atoms): 13 to 22 s each on 8 vCPUs (AMD EPYC).", "r²SCAN+rVV10 relaxation of a molecule in our DFT code, with the learned potential OrbMol-v2 choosing the steps, 3 runs (4 to 8 atoms): 15 to 44 s each on 16 vCPUs (AMD EPYC, Intel Xeon).", "r²SCAN+rVV10 single point of a molecule in our DFT code, with a search for lower electronic states, 3 runs (4 to 8 atoms): 36 to 85 s each on 8 vCPUs (AMD EPYC, Intel Xeon).", "rev-vdW-DF2 single point of a molecule in our DFT code, with a search for lower electronic states, 3 runs (4 to 8 atoms): 20 to 55 s each on 8 vCPUs (AMD EPYC, Intel Xeon).", "RPBE single point of a molecule in our DFT code, with a search for lower electronic states, 3 runs (4 to 8 atoms): 9 to 23 s each on 8 vCPUs (AMD EPYC, Intel Xeon).", "HSE06-D3(BJ) single point of a molecule in our DFT code, with a search for lower electronic states, 2 runs (4 atoms): 23 to 24 s each on 8 vCPUs (AMD EPYC).", "ωB97M-V single point of a molecule in our DFT code, with a search for lower electronic states, 2 runs (4 atoms): 60 to 68 s each on 8 vCPUs (AMD EPYC).", "HSE06-D3(BJ) single point of a molecule in our DFT code, with a search for lower electronic states (8 atoms): 46 s on 16 vCPUs (Intel Xeon).", "ωB97M-V single point of a molecule in our DFT code, with a search for lower electronic states (8 atoms): 133 s on 16 vCPUs (Intel Xeon).", "r²SCAN+rVV10 single point of the bulk crystal in our DFT code, with a search for lower electronic states (4 atoms): 5 s on 16 vCPUs (AMD EPYC).", "rev-vdW-DF2 single point of the bulk crystal in our DFT code, with a search for lower electronic states (4 atoms): 4 s on 16 vCPUs (AMD EPYC).", "RPBE single point of the bulk crystal in our DFT code, with a search for lower electronic states (4 atoms): 5 s on 16 vCPUs (AMD EPYC).", "HSE06-D3(BJ) single point of the bulk crystal in our DFT code, with a search for lower electronic states (4 atoms): 13 s on one H200.", "ωB97M-V single point of the bulk crystal in our DFT code, with a search for lower electronic states (4 atoms): 16 s on one H200."]}